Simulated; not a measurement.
{"material": "amorphous Er₀.₆Sc₀.₄O₁.₅ on InAlAs₂", "family": "amorphous insulators on silicon, germanium and other cubic channels", "design": {"channel": "InAlAs2", "host": "Er", "guest": "Sc", "share": 0.4, "nitrogen": 0}, "what": "one cell of amorphous Er₀.₆Sc₀.₄O₁.₅", "formula": "Er24Sc16O60", "method": "Quenched from the melt with the learned potential PET-MAD, which also gave the vibrations, and relaxed with its cell in r²SCAN (our DFT code). The gap with vibrations is from one snapshot, so its difference from the gap at rest is noisy. A gap is at Γ. It passes over one filled level for every 20 anions, and up to as many empty ones that are spread over fewer than ten atoms. The optical permittivity is from r²SCAN in VASP.", "check_against_measurements": {"summary": "This method failed its check, against internal photoemission from one group on 12 channels and photoemission from seven groups on silicon. Between channels, a change in the insulator's conduction edge over the channel's valence edge was 0.68 eV off (root mean square), where 0.5 was allowed and predicting no change gives 0.70. A change of insulator was 0.69 eV off for electrons, against 0.64, and 0.87 for holes, against 0.92. Without silica, both were about twice as far off as predicting no change. Against internal photoemission, the conduction edges of insulators other than silica lay 0.5 eV too low on silicon, on average, and 0.5 eV too high on germanium. Barriers for holes were 0.7 eV too high on average, and Al₂O₃'s and HfO₂'s on silicon 0.9 to 2.3 eV too high. Nine of the alloy channels weren't compared, SiGe among them. The channel's gap, which the barrier for electrons subtracts, is unchecked, as are the density, the permittivity and the bonds.", "properties": {}}, "known_limit": "Where our DFT code holds a lanthanide's 4f shell in the core, it uses pslibrary's PAW files with an added f projector. That projector was set by agreement with VASP, so a repeat in VASP isn't wholly independent.", "caveats": ["The learned potential treated Er as Y. DFT has Er with its 4f shell in the core, so the edges leave out any 4f levels.", "By our own rule, a cell is partly crystallised if its cations' strongest Bragg peak is over half a perfect crystal's. Glassy ones have 0.15 to 0.4 of it, and some lie between.", "The hybrid's gaps of these glasses can miss those of real films by about 2 eV either way. Silica's is 9.9 eV against a measured 8.9 (Afanas'ev and Stesmans, 2000)."], "quench_ps": 14.7, "partly_crystallised": false, "density_g_cm3": 6.83, "optical_permittivity_zz": 3.821, "gap_ev": {"r2scan": 4.252, "hse06": 5.253, "dielectric_dependent_pbe0": 6.097, "dielectric_dependent_pbe0_with_vibrations": 5.927}, "cations": {"Er": {"anions_around": 6.5, "median_bond_angstrom": 2.265}, "Sc": {"anions_around": 5.375, "median_bond_angstrom": 2.079}}, "largest_force_left_ev_angstrom": 0.022, "structure_from_learned_potential": {"lattice_angstrom": [[11.264, 0.0, 0.0], [0.0, 11.264, 0.0], [0.0, 0.0, 11.264]], "sites_fractional": [["Sc", 0.4141, 0.0555, 0.6053], ["Sc", 0.9966, 0.3337, 0.6921], ["O", 0.2099, 0.198, 0.3804], ["Er", 0.8404, 0.0867, 0.2174], ["Er", 0.3801, 0.9248, 0.0525], ["O", 0.8462, 0.391, 0.597], ["Sc", 0.536, 0.3648, 0.4464], ["Er", 0.6113, 0.8601, 0.2769], ["O", 0.6588, 0.4715, 0.0349], ["O", 0.3129, 0.9274, 0.6545], ["Sc", 0.6494, 0.0899, 0.4881], ["O", 0.7556, 0.1873, 0.0672], ["Sc", 0.9026, 0.214, 0.9551], ["Er", 0.1075, 0.0015, 0.9774], ["O", 0.0317, 0.7183, 0.4312], ["O", 0.5292, 0.6296, 0.8616], ["O", 0.0168, 0.6901, 0.1721], ["Sc", 0.1184, 0.4213, 0.9969], ["O", 0.728, 0.9396, 0.129], ["O", 0.9575, 0.932, 0.2886], ["Er", 0.4159, 0.805, 0.7743], ["Er", 0.1725, 0.8086, 0.5702], ["Sc", 0.3674, 0.2011, 0.0366], ["O", 0.6637, 0.4089, 0.3267], ["O", 0.7862, 0.7081, 0.5242], ["O", 0.5184, 0.7396, 0.1317], ["O", 0.5533, 0.7216, 0.6459], ["O", 0.1268, 0.3659, 0.8093], ["Er", 0.6597, 0.0324, 0.9664], ["O", 0.5917, 0.5028, 0.5441], ["Sc", 0.6109, 0.7221, 0.9854], ["O", 0.384, 0.2956, 0.8734], ["Er", 0.4112, 0.6096, 0.5316], ["O", 0.2401, 0.6605, 0.1979], ["Er", 0.6369, 0.321, 0.1504], ["Er", 0.0677, 0.5569, 0.2936], ["Sc", 0.8853, 0.8316, 0.4236], ["Sc", 0.2155, 0.2063, 0.8251], ["O", 0.2862, 0.0635, 0.9175], ["Er", 0.1429, 0.8234, 0.2839], ["O", 0.1855, 0.2558, 0.0072], ["O", 0.1993, 0.9573, 0.4144], ["Sc", 0.915, 0.7354, 0.8239], ["Er", 0.8358, 0.4972, 0.9444], ["Er", 0.9023, 0.032, 0.7064], ["Er", 0.1636, 0.701, 0.0191], ["O", 0.5358, 0.6925, 0.3751], ["O", 0.5767, 0.9894, 0.6404], ["O", 0.0316, 0.1222, 0.8331], ["O", 0.8674, 0.3394, 0.8244], ["O", 0.8087, 0.8634, 0.7396], ["O", 0.9466, 0.3659, 0.0395], ["O", 0.7898, 0.7011, 0.9778], ["O", 0.5473, 0.8761, 0.9192], ["O", 0.8059, 0.5926, 0.7565], ["O", 0.5906, 0.4054, 0.7861], ["O", 0.3393, 0.4553, 0.6624], ["Er", 0.0561, 0.0848, 0.4493], ["Er", 0.929, 0.5825, 0.5753], ["O", 0.2845, 0.7168, 0.423], ["O", 0.7038, 0.1764, 0.3356], ["Sc", 0.6807, 0.8404, 0.6134], ["O", 0.9611, 0.2061, 0.3239], ["O", 0.4545, 0.3419, 0.1068], ["O", 0.1331, 0.419, 0.1846], ["O", 0.9887, 0.1077, 0.0876], ["Sc", 0.3907, 0.7112, 0.2681], ["Sc", 0.3274, 0.0527, 0.3294], ["O", 0.8973, 0.502, 0.3826], ["O", 0.7725, 0.1217, 0.8317], ["O", 0.4019, 0.8947, 0.2559], ["O", 0.3778, 0.4274, 0.4304], ["O", 0.1849, 0.8867, 0.1108], ["O", 0.2836, 0.1089, 0.1686], ["O", 0.5624, 0.247, 0.5842], ["O", 0.0253, 0.5818, 0.9166], ["O", 0.2981, 0.8, 0.923], ["O", 0.0673, 0.2084, 0.5949], ["Er", 0.2298, 0.3295, 0.5262], ["Er", 0.1839, 0.5532, 0.7561], ["O", 0.9956, 0.8429, 0.9463], ["O", 0.5044, 0.0882, 0.0531], ["O", 0.0902, 0.4617, 0.5897], ["O", 0.4674, 0.077, 0.4347], ["Er", 0.1214, 0.2301, 0.1959], ["O", 0.8031, 0.1488, 0.5739], ["Er", 0.8329, 0.3166, 0.4182], ["Er", 0.7237, 0.2743, 0.7117], ["Sc", 0.6332, 0.5706, 0.7167], ["Er", 0.878, 0.8031, 0.1168], ["O", 0.264, 0.5332, 0.9466], ["O", 0.7132, 0.9259, 0.443], ["O", 0.042, 0.6987, 0.6947], ["O", 0.9849, 0.9346, 0.5536], ["Er", 0.7053, 0.5957, 0.3808], ["O", 0.2949, 0.6881, 0.6708], ["O", 0.7741, 0.7465, 0.279], ["Sc", 0.4434, 0.3278, 0.7112], ["Er", 0.4578, 0.4656, 0.9552], ["O", 0.3181, 0.2031, 0.658]]}, "structure_after_r2scan": {"lattice_angstrom": [[10.911, 0.106, 0.173], [0.106, 11.261, -0.065], [0.173, -0.065, 11.27]], "sites_fractional": [["Sc", 0.4008, 0.0439, 0.6003], ["Sc", 0.9968, 0.3376, 0.6911], ["O", 0.207, 0.1996, 0.3801], ["Er", 0.8341, 0.0919, 0.2211], ["Er", 0.3829, 0.9156, 0.0541], ["O", 0.8425, 0.3916, 0.5975], ["Sc", 0.5463, 0.3638, 0.4367], ["Er", 0.6071, 0.8632, 0.2834], ["O", 0.6531, 0.4952, 0.0243], ["O", 0.2995, 0.921, 0.661], ["Sc", 0.65, 0.0943, 0.4935], ["O", 0.7491, 0.1882, 0.072], ["Sc", 0.8988, 0.2154, 0.9576], ["Er", 0.1092, 0.0011, 0.9841], ["O", 0.0341, 0.7194, 0.4296], ["O", 0.521, 0.6259, 0.8543], ["O", 0.016, 0.6905, 0.1741], ["Sc", 0.1177, 0.4197, 0.9971], ["O", 0.7285, 0.9452, 0.1383], ["O", 0.9589, 0.9372, 0.2908], ["Er", 0.4131, 0.8029, 0.7755], ["Er", 0.1693, 0.8052, 0.57], ["Sc", 0.3715, 0.1943, 0.0324], ["O", 0.6741, 0.4217, 0.3143], ["O", 0.7866, 0.7106, 0.526], ["O", 0.5218, 0.7456, 0.1344], ["O", 0.5519, 0.7218, 0.6433], ["O", 0.1283, 0.3639, 0.8095], ["Er", 0.6638, 0.0203, 0.9692], ["O", 0.5973, 0.5041, 0.5353], ["Sc", 0.6092, 0.7066, 0.9839], ["O", 0.3863, 0.2866, 0.8696], ["Er", 0.4118, 0.6078, 0.5308], ["O", 0.2411, 0.6575, 0.1975], ["Er", 0.6498, 0.3447, 0.1388], ["Er", 0.0768, 0.5633, 0.2929], ["Sc", 0.8856, 0.8353, 0.4245], ["Sc", 0.2139, 0.199, 0.8251], ["O", 0.2896, 0.0565, 0.9169], ["Er", 0.1473, 0.8277, 0.2861], ["O", 0.1816, 0.2519, 0.0068], ["O", 0.1991, 0.9597, 0.4188], ["Sc", 0.9144, 0.7409, 0.8262], ["Er", 0.8394, 0.5041, 0.9359], ["Er", 0.9054, 0.0313, 0.7119], ["Er", 0.1628, 0.6989, 0.0221], ["O", 0.5367, 0.6969, 0.3782], ["O", 0.5677, 0.9918, 0.6456], ["O", 0.0332, 0.116, 0.838], ["O", 0.8642, 0.3403, 0.825], ["O", 0.8069, 0.8691, 0.746], ["O", 0.9327, 0.3724, 0.0405], ["O", 0.7942, 0.7047, 0.98], ["O", 0.5517, 0.8672, 0.9184], ["O", 0.8079, 0.5947, 0.7552], ["O", 0.5887, 0.4041, 0.7819], ["O", 0.341, 0.4536, 0.6584], ["Er", 0.0497, 0.0869, 0.4521], ["Er", 0.9307, 0.5851, 0.5752], ["O", 0.2833, 0.7123, 0.4244], ["O", 0.6996, 0.1919, 0.3479], ["Sc", 0.6791, 0.8439, 0.6179], ["O", 0.9586, 0.2064, 0.3258], ["O", 0.4663, 0.3376, 0.095], ["O", 0.129, 0.4181, 0.1825], ["O", 0.9859, 0.1122, 0.0922], ["Sc", 0.3942, 0.7055, 0.268], ["Sc", 0.3263, 0.054, 0.3266], ["O", 0.9044, 0.5059, 0.3874], ["O", 0.7694, 0.1235, 0.8363], ["O", 0.3894, 0.8891, 0.2576], ["O", 0.381, 0.4245, 0.4262], ["O", 0.1824, 0.8834, 0.112], ["O", 0.2787, 0.1071, 0.166], ["O", 0.5702, 0.2516, 0.5788], ["O", 0.0267, 0.5837, 0.914], ["O", 0.3001, 0.7926, 0.9277], ["O", 0.0689, 0.2074, 0.5968], ["Er", 0.2324, 0.3276, 0.5253], ["Er", 0.1838, 0.5523, 0.7563], ["O", 0.9976, 0.8454, 0.9493], ["O", 0.5025, 0.0726, 0.0533], ["O", 0.0931, 0.4623, 0.592], ["O", 0.47, 0.066, 0.431], ["Er", 0.1194, 0.2307, 0.1976], ["O", 0.8097, 0.1418, 0.5805], ["Er", 0.8352, 0.3274, 0.4167], ["Er", 0.7257, 0.2714, 0.7128], ["Sc", 0.6328, 0.5686, 0.71], ["Er", 0.878, 0.806, 0.1194], ["O", 0.2643, 0.5293, 0.9451], ["O", 0.7113, 0.9277, 0.4445], ["O", 0.0423, 0.6976, 0.6921], ["O", 0.9841, 0.9338, 0.5553], ["Er", 0.7104, 0.6021, 0.3822], ["O", 0.2953, 0.686, 0.6716], ["O", 0.7734, 0.7507, 0.2799], ["Sc", 0.4432, 0.3222, 0.7056], ["Er", 0.4576, 0.4591, 0.9436], ["O", 0.3165, 0.2005, 0.6528]]}, "run_times": ["r²SCAN and HSE06 on the channel's crystal in our DFT code (8 atoms): 322 s on 16 vCPUs (Intel Xeon).", "melt, quench and vibrations of the glass with PET-MAD, 6 runs (100 atoms): 1,440 to 1,552 s each on 4 vCPUs (AMD EPYC).", "r²SCAN relaxation of the glass in our DFT code, 6 runs (100 atoms): 125 to 453 s each on 16 vCPUs (AMD EPYC, Intel Xeon).", "levels of the glass in our DFT code, once with HSE06 and twice with dielectric-dependent PBE0, 6 runs (100 atoms): 222 to 669 s each on 16 vCPUs (AMD EPYC, Intel Xeon).", "melt and quench of the insulator on the channel with PET-MAD, 10 runs (240 atoms): 545 to 1,238 s each on 16 vCPUs (AMD EPYC, Intel Xeon).", "r²SCAN relaxation of the stack in our DFT code, 10 runs (240 atoms): 310 to 1,256 s each on 16 vCPUs (Intel Xeon)."]}